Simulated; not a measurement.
{"defect": "C in place of Al", "place": "0.6 Å into the amorphous InGa₃Zn₂O₈ from interface 1, amorphous InGa₃Zn₂O₈ under amorphous Al₂O₃", "stack": "amorphous Al₂O₃ on amorphous InGa₃Zn₂O₈", "series": ["an impurity on one Al site of amorphous Al₂O₃ (at atom Al149) in a stack of amorphous Al₂O₃ on amorphous InGa₃Zn₂O₈, by its element"], "model": "The clean cell has 270 atoms and is 11.0 × 11.0 Å in the plane. It repeats 14 Å of amorphous InGa₃Zn₂O₈ and 11 Å of amorphous Al₂O₃, with no vacuum. The periodic stack has 14 Å of amorphous InGa₃Zn₂O₈ and 11 Å of amorphous Al₂O₃, with two abrupt interfaces and no hydrogen. Both glasses were melted and quenched together, with walls to keep their cations from mixing, on the learned potential NEP89, and then annealed on the learned potential PET-MAD, while a restraint kept the layers from polarising along the normal. This one was chosen from 8 that r²SCAN relaxed, by their energies, gaps, built-in fields and odd coordinations. It was quenched as InGaZnO₄, and Ga then replaced half of the In, evenly in depth and on the sites with fewer neighbours. r²SCAN aged it by keeping whichever of 1022 local disturbances lowered it, and relaxed its atoms and its period at a fixed area. The glass rearranged on that replacement, with atoms moving by up to 2.2 Å, so a site may have other neighbours than in the InGaZnO₄ stack. It is one model of many possible local structures.", "method": "Plane-wave PAW DFT in our DFT code, with waves that fade out about a cutoff of 510 eV and end at 561, the one k-point (¼, ¼, ¼) and 0.01 eV of Gaussian smearing. The meta-GGA r²SCAN and the screened hybrid HSE06 each relaxed all the atoms, at a fixed lattice. The learned potential PET-MAD, which knows no charge, relaxed 92 starts near this site and proposed 30 forms. Rough neutral single points, and then the relaxed states' orbitals, suggested which charges could be stable with the Fermi level between about 0.0 and 4.5 eV on HSE06's scale below. No charge past ±4 was tried, nor past ±2 in a cell that differs from the clean one only by an O atom or an added H. r²SCAN relaxed the likeliest forms, and some that were built by rule, with the charge +1 or 0. In each charge that it held, it also relaxed any new form among the lowest two that another learned potential found from those forms and 32 or more distortions. That search had two rounds, whose starts and forms are counted together, repeats included. The second had more and other distortions, and handed up to twice as many forms to r²SCAN. HSE06 relaxed the lowest of them and further starts, with the charge +1. Each charge's lowest state was then solved again, in every functional, with a free spin and a search for lower electronic states. A charge counts only if it stays at the defect. Its periodic images are removed by this study's own solution of Komsa and Pasquarello's model, with a Gaussian charge and a fitted dipole between layers of calculated permittivity, lined up at the far atoms. As a check, HSE06 relaxed each state again in a cell of twice the area, without that search. A layer's band edges are calculated apart, in the same functional on a k-mesh, and lined up by the potential at its inner atoms. They are the bulk material's, and lack a thin layer's confinement, though a monolayer's are those of the lone sheet. A crystal's have r²SCAN's shift from spin–orbit coupling, which nothing else has, and a glass's lie in the tails of its bands. No energy has vibrations or temperature.", "known_errors": "Against 10 measured levels of dangling bonds at Si and SiC under SiO₂, HSE06 was 0.58 eV off on average (28% of the gap). That failed our check, as it did no better between like cases than predicting no change. On Si its +1/0 levels were on average 0.31 eV too low (28%), and its 0/−1 levels 0.13 eV too high (12%). On SiC those of a C adatom over a second-layer C, which may not be the measured centre, were 2.01 eV too high (62%). Against 46 measured levels of main-group defects in bulk crystals, placed in the middle of such stacks' channels, HSE06 gave a value for 43, and was 0.13 eV off on average (7% of the gap). That missed our marks, but beat predicting no change between like cases. Against 24 measured levels of transition metals placed likewise, HSE06 was 0.18 eV off on average (13% of the gap). That passed our check. Against 9 measured levels in insulators, which are less surely assigned, HSE06 gave a value for 7, and was 0.54 eV off on average (8% of the insulator's calculated gap), mostly too low. That missed our marks, but beat predicting no change between like cases. Against 36 measured valence offsets at insulators, HSE06 was 0.73 eV off on average (36% of their size), mostly too low. That missed our marks, but beat predicting no change between like cases. HSE06's isotropic hyperfine couplings were a median of 22% from 9 measured ones. That missed our marks, but beat predicting no change between like cases. A 4×4 k-mesh moved r²SCAN's formation energies of seven defects by up to 0.03 eV (about 1%) in a stack on Si that is 12 Å wide, and a Si vacancy's by 0.18 eV (about 5%) in one of 11 Å. The search for forms had one round unless the method says two, and it can miss a lower one, above all in a glass. After one round, a harder search put some charge over 0.1 eV lower in r²SCAN in 18 of 70 random defects, by 0.55 eV on average (19% of those formation energies) and up to 1.3. After two, a third round did so in 8 of 50 others, by 0.47 eV on average (23% of those formation energies) and up to 1.0. A state with fewer than two unpaired electrons had our DFT code's light search for lower electronic states, and its standard one lowered none of 180 such states. In 139 defects, VASP's r²SCAN levels on the same structures differed by 0.02 eV on average (0.8% of the first layer's HSE06 gap).", "notes": ["A cell of twice the area moves HSE06's energy of charge +1 by +0.22 eV, so the values aren't converged to better than that.", "Other charges were tried only in r²SCAN, which gave none that HSE06 took up. This cell can't show a shallow level.", "In HSE06 the valence band of amorphous Al₂O₃ reaches into the gap of amorphous InGa₃Zn₂O₈, to 0.26 eV, so a level or a Fermi level under that lies in that band."], "conventions": "Edges, levels and orbitals count from each functional's own valence edge of amorphous InGa₃Zn₂O₈, where that layer comes nearest to the defect. A formation energy has the Fermi level there, and exchanges atoms with graphite and fcc Al. A solid element has its r²SCAN structure, a dense k-mesh, and no spin unless it's Cr, Mn, Fe, Co or Ni. A hybrid's energy for a metal is a doubtful zero, as the program often warned there of an unstable state, and its search lowered Co and Ni by 0.1 to 0.3 eV an atom. Atoms keep their numbers in the clean stack. The near atoms' places count from the defect's centre, with z across the layers. Each is at its periodic image nearest that, so a bond may cross the cell's edge. An IAO charge is an atom's charge in our DFT code's intrinsic atomic orbitals.", "the_site_in_the_clean_stack_in_HSE06": {"atoms": [{"atom": "Al149", "bonds_angstrom": ["O 1.750", "O 1.772", "O 1.779", "O 1.845", "O 2.184"], "iao_charge": 1.29}]}, "band_edges_eV": {"HSE06": {"amorphous InGa₃Zn₂O₈": {"valence": 0.0, "conduction": 2.86}, "amorphous Al₂O₃": {"valence": 0.26, "conduction": 5.7}}, "HISS": {"amorphous InGa₃Zn₂O₈": {"valence": 0.0, "conduction": 3.81}, "amorphous Al₂O₃": {"valence": 0.2, "conduction": 6.7}}, "TASK": {"amorphous InGa₃Zn₂O₈": {"valence": 0.0, "conduction": 2.71}, "amorphous Al₂O₃": {"valence": 0.15, "conduction": 6.27}}, "r²SCAN": {"amorphous InGa₃Zn₂O₈": {"valence": 0.0, "conduction": 1.71}, "amorphous Al₂O₃": {"valence": 0.19, "conduction": 4.56}}}, "lowest held charges as the Fermi level rises through the gap of amorphous InGa₃Zn₂O₈": {"HSE06": ["+1"], "HISS": ["+1"], "TASK": ["+1"], "r²SCAN": ["+1"]}, "charge_states": [{"charge": "+1", "formation_energy_eV": {"HSE06": 3.01, "HISS": 2.82, "r²SCAN": 4.25}, "in_HSE06": {"net_spin_moment_mu_B": 0, "atoms": [{"atom": "C271", "bonds_angstrom": {"O134": 1.232, "O130": 1.289, "O105": 1.313}, "bond_angles_degrees": [110.4, 123.7, 125.8], "iao_charge": 0.76}, {"atom": "Ga25", "bonds_angstrom": {"O229": 1.897, "O117": 1.909, "O225": 1.925, "O122": 1.94}, "bond_angles_degrees": [84.1, 93.2, 100.9, 102.6, 125.3, 152.9], "iao_charge": 1.18, "iao_charge_in_the_clean_stack": 1.15}, {"atom": "O106", "bonds_angstrom": {"Al179": 1.868, "Ga11": 1.875, "In31": 2.178}, "bond_angles_degrees": [89.5, 92.8, 118.8], "iao_charge": -0.83, "iao_charge_in_the_clean_stack": -0.79}, {"atom": "O134", "bonds_angstrom": {"C271": 1.232}, "iao_charge": -0.49, "iao_charge_in_the_clean_stack": -0.89}, {"atom": "Al171", "bonds_angstrom": {"O210": 1.829, "O229": 1.845, "O228": 1.861, "O82": 1.95, "O205": 2.009}, "iao_charge": 1.29, "iao_charge_in_the_clean_stack": 1.26}, {"atom": "Al179", "bonds_angstrom": {"O112": 1.738, "O62": 1.779, "O216": 1.8, "O106": 1.868}, "bond_angles_degrees": [90.1, 94.8, 107.5, 113.9, 115.4, 133.6], "iao_charge": 1.28, "iao_charge_in_the_clean_stack": 1.27}], "new_bonds_angstrom": {"Zn47–O204": 2.08, "O82–Al176": 2.07, "O105–C271": 1.31, "O130–C271": 1.29, "O134–C271": 1.23}, "broken_bonds_angstrom": {"Ga25–O106": 2.56, "O134–Al171": 2.31, "O134–Al179": 2.74}, "largest_move_of_a_host_atom_angstrom": {"within 5 Å": 0.67, "beyond": 0.52}, "included_correction_for_periodic_images_eV": 0.09, "near_atoms_angstrom": {"C271": [0.0, 0.0, 0.0], "O134": [-0.75, -0.26, 0.94], "O130": [0.05, -0.63, -1.12], "O105": [0.79, 1.05, -0.03], "O204": [2.08, -1.57, 0.7], "In40": [1.2, 0.96, -2.28], "Al169": [0.99, 2.48, 1.03], "In31": [-1.69, -1.94, -1.58], "O112": [-2.7, -0.02, -1.35], "O82": [1.25, -0.27, 2.95], "O117": [-0.38, -3.22, -0.39], "Ga8": [1.45, -2.91, -0.32], "Al171": [-0.58, -0.92, 3.14], "Al179": [-3.39, -0.36, 0.21], "O113": [-0.38, 2.74, 2.02], "O90": [-0.58, 1.7, -2.92], "O229": [0.0, -2.52, 2.44], "O106": [-2.87, -2.15, 0.23], "O62": [-3.23, 0.98, 1.37], "O210": [-1.57, 0.59, 3.42], "Ga25": [-1.09, -3.62, 1.34], "O205": [-2.37, -1.7, 3.59], "O228": [-0.26, -1.1, 4.97], "O216": [-5.12, -0.86, 0.2], "Ga11": [-4.66, -2.66, 0.09], "O122": [-2.52, -4.13, 2.54], "O225": [-0.88, 5.48, 1.11]}}, "change of HSE06's formation energy in a cell of twice the area, eV": 0.22, "higher_forms_without_the_electronic_search": {"HSE06": [{"eV_higher": 0.07, "net_spin_moment_mu_B": 0, "new_bonds_angstrom": {"O82–Al176": 2.03, "O105–C271": 1.42, "O130–C271": 1.39, "O134–C271": 1.36, "O204–C271": 1.44}, "broken_bonds_angstrom": {"O134–Al179": 2.31}}], "r²SCAN": [{"eV_higher": 0.19, "net_spin_moment_mu_B": 0, "new_bonds_angstrom": {"O82–Al176": 2.04, "O105–C271": 1.43, "O130–C271": 1.4, "O134–C271": 1.36, "O204–C271": 1.46}, "broken_bonds_angstrom": {"O134–Al179": 2.41}}, {"eV_higher": 0.62, "net_spin_moment_mu_B": 0, "new_bonds_angstrom": {"Ga8–O130": 1.99, "Ga30–O130": 2.15, "O82–Al176": 2.02, "O105–C271": 1.32, "O134–C271": 1.25, "O204–C271": 1.3}, "broken_bonds_angstrom": {"Ga25–O106": 2.54, "O134–Al179": 2.76}}, {"eV_higher": 0.74, "net_spin_moment_mu_B": 0, "new_bonds_angstrom": {"Ga3–O103": 2.27, "O82–Al176": 2.1, "O105–C271": 1.28, "O130–C271": 1.28, "O134–Al182": 2.01, "O204–C271": 1.28}, "broken_bonds_angstrom": {"In40–O105": 2.53, "Al146–O213": 2.53}}]}}], "to_add_to_HSE06's_formation_energies_eV": {"with Al from amorphous Al₂O₃ that is in equilibrium with the element O": -7.49}, "charges_tried_and_not_held": {"r²SCAN": {"0": "an electron lay in the stack's own empty states, wholly or in part"}}, "agreement_of_the_functionals": {"formation_energies_of_one_sign": "1 of 1"}, "run_times": ["r²SCAN relaxation in our DFT code, 9 runs (270 atoms): 85 to 414 s each on 16 vCPUs (AMD EPYC, Intel Xeon).", "search of the defect's forms with the learned potential PET-MAD, 2 runs (270 atoms): 525 to 888 s each on 16 vCPUs (AMD EPYC, Intel Xeon).", "r²SCAN single point with a search for lower states in our DFT code, 2 runs (270 atoms): 137 to 370 s each on 16 vCPUs (AMD EPYC, Intel Xeon).", "r²SCAN rough single points on the proposed forms in our DFT code, 8 runs (270 atoms): 89 to 162 s each on 16 vCPUs (AMD EPYC, Intel Xeon).", "relaxations with a learned potential, and not DFT, 2 runs (270 atoms): 11 to 14 s each on one shared H100.", "HSE06 relaxation in our DFT code, 2 runs (270 to 540 atoms): 25 to 29 s each on one H200.", "HSE06 single point with a search for lower states in our DFT code, 2 runs (270 atoms): 588 to 782 s each on 32 vCPUs (AMD EPYC).", "HSE06 relaxation in our DFT code, 2 runs (270 atoms): 627 to 799 s each on 16 vCPUs (AMD EPYC).", "HISS single point with a search for lower states in our DFT code, 2 runs (270 atoms): 559 to 714 s each on 32 vCPUs (AMD EPYC).", "TASK single point with a search for lower states in our DFT code, 2 runs (270 atoms): 145 to 508 s each on 16 vCPUs (AMD EPYC, Intel Xeon).", "HSE06 relaxation in our DFT code (540 atoms): 50 s on one H100."]}